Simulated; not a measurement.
{"formula": "AuV2S4", "space_group": "Imm2", "property": "surface energy and band edges", "of": {"face": "(0 1 1)", "terminations": ["V, with S at 0.38 Å, S at 1.39 Å and Au at 2.20 Å beneath it as cut", "S, with S at 1.02 Å, V at 1.39 Å and Au at 1.83 Å beneath it as cut"]}, "method": {"name": "r²SCAN on a slab", "program": "dft"}, "notes": ["The cut breaks 7.8 V–S (2.34 to 2.38 Å) bonds per nm², besides 7.8 V–V (3.21 to 3.28 Å) contacts, for the two new faces together.", "The slab's two sides differ, so its energy and stress are their means, and any pair of numbers is in the order of the terminations.", "The slab is bare and stoichiometric. A learned potential (PET-OMat) chose its cut.", "The values leave out spin–orbit coupling.", "The remaining notes are on the crystal's structure and ground state.", "r²SCAN can choose the wrong magnetic order, or give one to a crystal that really has none."], "caution": "Some of these results are doubtful; see the notes after them.", "values": {"mean_surface_energy_J_per_m2": null, "ionisation_energy_eV": null, "electron_affinity_eV": null}, "structure": {"cell": {"a": 3.229, "b": 14.921, "c": 5.631}, "sites": [["Au", "2a", 0, 0, 0], ["V", "4d", 0, 0.2499, 0.3329], ["S", "4d", 0, 0.1535, 1.0008], ["S", "4d", 0, 0.3463, 1.0007]], "relaxed_in": "r²SCAN", "starting_structure": "a calculated one, made by putting other elements into a structure from the Materials Project or the Crystallography Open Database and relaxing it with the learned potential PET-OMat", "slab": {"atoms": 84, "thickness_A": 15.8, "surface_cell": {"a": 3.23, "b": 31.9, "gamma": 90.0}}}, "ground_state": {"method": "r²SCAN", "program": "dft", "energy_above_hull_meV_per_atom": 27, "magnetic_order": "antiferromagnetic"}, "notes_on_the_results": {"notes": ["As cut, the slab seems to have an electric field inside, from a polar cut or from charge that passes between its sides, and it wasn't relaxed. Another termination of this face needn't have one. Such a field tilts a slab's levels, and makes its energy depend on its thickness. So its figures are unreliable, and none is given as a value.", "The remaining notes are on the crystal's structure and ground state.", "In its magnetic order, a distortion shifts atoms by up to 0.02 Å, which is averaged out in the structure that is given.", "The ground state's band edges weren't searched for again with spin–orbit coupling, so its gap with that may be too wide.", "Calculated moments can open a gap as narrow as this crystal's in one that is really a metal, as r²SCAN's do in TaSe₂, though a real gap may also be wider."], "on_the_method": {"known_error": "None applies, since it gives no value."}}, "run_times": {"this_property": ["The learned potential PET-OMat, first guess at the structure, which DFT may not use (28 atoms): 11 s on 4 vCPUs (AMD EPYC).", "The learned potential PET-OMat, screening and relaxations of candidate slabs, 5 runs: from 50 s (at most 96 atoms, 1 face) to 4.6 min (at most 200 atoms, 9 faces) on 16 vCPUs, summing to 13 min.", "r²SCAN single point, 26 runs (spin-polarised): from 39 s (28 atoms, 27 k-points, cell with vacuum) to 31 min (84 atoms, 34 k-points, cell with vacuum) on 16 vCPUs (Intel Xeon), summing to 3.6 h.", "r²SCAN single point (28 atoms, 10 k-points, spin-polarised, cell with vacuum): 3.2 min on 4 vCPUs (Intel Xeon).", "r²SCAN single point, 4 runs (140 atoms, 34 k-points, spin-polarised, cell with vacuum): 25 to 34 min each on 32 vCPUs (Intel Xeon), summing to 1.9 h.", "r²SCAN relaxation in a fixed cell, 13 runs (spin-polarised, cell with vacuum): from 51 s (28 atoms, 14 k-points, 5 steps) to 26 min (84 atoms, 12 k-points, 7 steps) on 16 vCPUs (Intel Xeon), summing to 2.0 h.", "r²SCAN relaxation in a fixed cell, 3 runs (spin-polarised, cell with vacuum): from 9.4 min (140 atoms, 12 k-points, 5 steps) to 22 min (84 atoms, 24 k-points, 11 steps) on 32 vCPUs (Intel Xeon), summing to 52 min.", "r²SCAN single point with band energies, 4 runs (spin-polarised): from 28 s (28 atoms, 24 k-points, bands at 1 k-point) to 10 min (56 atoms, 85 k-points, bands at 23 k-points, cell with vacuum) on 16 vCPUs (Intel Xeon), summing to 16 min.", "r²SCAN single point with band energies (140 atoms, 34 k-points, bands at 16 k-points, spin-polarised, cell with vacuum): 30 min on 32 vCPUs (Intel Xeon).", "HSE06 single point with band energies, 2 runs (28 atoms, 24 k-points, bands at 6 k-points, spin-polarised): 3.3 to 4.3 min each on 32 vCPUs (Intel Xeon).", "PBEsol+U single point, 4 runs (28 atoms, 6 k-points, spin-polarised): 28 to 53 s each on 4 vCPUs (AMD EPYC), summing to 2.7 min.", "PBEsol+U search for the lowest filling of the orbitals (28 atoms, 6 k-points, spin-polarised, light settings): 12 min on 4 vCPUs (AMD EPYC).", "HSE06 single point, 3 runs (spin-polarised, cell with vacuum): from 4.0 min (28 atoms, 14 k-points) to 22 min (56 atoms, 7 k-points) on 16 vCPUs (Intel Xeon), summing to 32 min.", "HSE06 single point (84 atoms, 7 k-points, spin-polarised, cell with vacuum): 53 min on 32 vCPUs (Intel Xeon).", "HSE06 single point, with its SCF unconverged, 2 runs (84 atoms, 7 k-points, spin-polarised, cell with vacuum): 72 min to 1.7 h each on 32 vCPUs (Intel Xeon).", "Together these used 336 vCPU-hours.", "These runs were for 6 cuts of its faces together."]}}